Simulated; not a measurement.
{"formula": "Pd2AgB", "space_group": "R3m", "property": "optical response and colour of a metal", "method": {"name": "r²SCAN", "program": "dft", "known_error": "In our tests on 21 metals, its reflectance near 633 nm missed the measured one by 4 percentage points in the median, but by 19 to 28 in copper, TiN and AuAl₂, and in an earlier test by 38 in VN."}, "notes": ["The spectrum is that of independent particles, without local fields or spin–orbit coupling. The free electrons' damping isn't calculated, but taken as 0.1 eV. The transitions between bands are smeared by 0.1 eV, and their lifetimes, which would smooth peaks and dips, are left out.", "A reflectance is a flat surface's at normal incidence, and the colour is that of its mirror reflection in daylight. They and ε are means over polarisations. The film is free-standing and has that mean ε, and the sunlight is AM1.5G. The sphere is far smaller than the wavelength, and a value for a range is a mean over photon energy.", "r²SCAN puts the filled d bands of Ag too high, so any transitions from them begin too low, in a true metal by some tenths of an eV.", "The lowest plasmon is taken as the first energy at which ε₁ rises through zero with an ε₂ under 2, or under 5 if that zero is sharp. The strongest peak of energy loss can lie far higher. Over 8 eV ε₁ often grazes zero, so the plasmon can be many eV wide, and another zero could have counted. Its energy hasn't been tested against measurement."], "values": {"unscreened_plasma_energy_of_free_electrons_eV": 5.71, "least_unscreened_plasma_energy_over_polarisations_eV": 5.13, "polarisation_of_plasmon_and_onset": "along c", "lowest_plasmon_eV": 10.98, "interband_onset_eV": null, "reflectance_percent": {"450 nm": 48, "550 nm": 60, "633 nm": 58, "650 nm": 58}, "permittivity_at_633_nm": {"ε1": -1.4, "ε2": 21}, "interband_ε2": {"0.5 eV": 28, "0.75 eV": 10, "1 eV": 6.9, "1.25 eV": 8.7, "1.5 eV": 17, "2 eV": 21, "3 eV": 7.6, "5 eV": 6.1}, "plasmonic_quality_−ε1/ε2_at_633_nm": 0.06, "colour_CIELAB": {"L*": 81, "a*": -2, "b*": 10, "C*": 10}, "sunlight_absorbed_by_an_opaque_piece_percent": 40, "daylight_through_a_10_nm_film_percent": 27, "width_of_hyperbolic_range_eV": 0.07, "absorption_of_a_small_sphere_in_water_um2_per_um3": {"400 to 700 nm": 25, "700 to 1350 nm": 6.2}, "mean_interband_ε2_from_800_to_2500_nm": 12}, "structure": {"cell": {"a": 3.102, "c": 20.273}, "sites": [["Pd", "3a", 0, 0, 0], ["Pd", "3a", 0, 0, 0.2214], ["Ag", "3a", 0, 0, 0.4443], ["B", "3a", 0, 0, 0.6109]], "relaxed_in": "r²SCAN", "starting_structure": "a calculated one from the Alexandria database"}, "ground_state": {"method": "r²SCAN", "program": "dft", "energy_above_hull_meV_per_atom": 64, "magnetic_order": "none"}, "notes_on_the_results": {"notes": ["The free electrons' plasma energy is 5.71 eV (5.1 across c and 6.7 along c). The plasmon is given for light polarised along c, where the crystal conducts best. That polarisation's ε₁ first rises through zero at 3.55 eV, but with an ε₂ of 4.7 that is too damped to count as a plasmon. With such a loss a zero counts only if its width is under a fifth of its energy, and this one's width is 1.93 eV. The lowest zero that is sharp, or has little loss, is the plasmon at 10.98 eV.", "Up to 8 eV, the mean ε₂ of the transitions between bands has a local peak of 21 at 1.9 eV. For light polarised along c, the ε₂ of the transitions between bands is already over 1 at 0.3 eV, the lowest energy that is looked at, so no onset is given. A clear window, in which it stays under 1 just above the plasmon, is looked for only where the plasmon lies under 5 eV.", "At 633 nm, by axis, ε is 0.87 + 28i across c and −5.8 + 8.3i along c.", "The absorption of a small sphere of it in water has no strong, clear peak between 0.5 and 5 eV, but rises to 50 μm² per μm³ by 5 eV. The sphere's plasmon needs ε₁ near −3.5 and a small ε₂.", "From 1.25 eV to 1.32 eV the crystal is hyperbolic: ε₁ is negative for one polarisation and positive for another, and in both larger in size than ε₂. The loss matters least at 1.28 eV, where ε is 11 + 11i across c and −25 + 11i along c. Its lower end is set by the positive ε₁, and just beyond it ε is 9.2 + 9.4i across c. Its upper end is set by the positive ε₁, and just beyond it ε is 13 + 14i across c."]}, "run_times": {"this_property": ["r²SCAN single point with independent-particle optics (4 atoms, 1,323 k-points, 59 bands, k·p interpolation between the k-points): 50 s on 4 vCPUs (AMD EPYC)."]}}